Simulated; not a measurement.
{"formula": "HfTi2Ni4As4", "space_group": "Pm", "property": "band gap", "method": {"name": "HSE06, without phonons or spin–orbit coupling, but for the values that name the coupling", "program": "our DFT code", "known_error": "In our tests HSE06 closed several narrow gaps, of up to 0.3 eV, and an optical one of 0.75 eV. A zero can also be false where the real crystal has a lower symmetry."}, "values": {"band_gap_eV": 0.0, "band_gap_with_spin_orbit_eV": 0.0}, "structure": {"cell": {"a": 6.29, "b": 3.713, "c": 7.057, "beta": 90.11}, "sites": [["Hf", "1a", 0, 0, 0], ["Ti", "1a", 0.4915, 0, 0.1408], ["Ti", "1b", 0.5455, 0.5, 0.5109], ["Ni", "1a", 0.4069, 0, 0.7626], ["Ni", "1a", 0.8867, 0, 0.3773], ["Ni", "1b", 0.1713, 0.5, 0.2652], ["Ni", "1b", 0.662, 0.5, 0.882], ["As", "1a", 0.2604, 0, 0.4536], ["As", "1a", 0.782, 0, 0.69], ["As", "1b", 0.288, 0.5, 0.9329], ["As", "1b", 0.7769, 0.5, 0.204]], "relaxed_in": "r²SCAN", "starting_structure": "a calculated one from the Open Quantum Materials Database"}, "ground_state": {"method": "r²SCAN", "program": "our DFT code", "energy_above_hull_meV_per_atom": 20, "band_gap_eV": 0.0, "band_gap_with_spin_orbit_eV": 0.0, "magnetic_order": "none"}, "repeats": [{"of": "relaxation and ground state", "report": ["VASP relaxed HfTi₂Ni₄As₄ again in r²SCAN, from our DFT code's structure but with its own starting spins, with VASP's own PAW files and energies of the elements. Our DFT code's values are in brackets.", "It has space group Pm, with a = 6.284 Å (6.290 Å), b = 3.714 Å (3.713 Å), c = 7.052 Å (7.057 Å), β = 90.15° (90.11°), and no atom shifted by more than 0.004 Å within the cell.", "Formation energy: −0.764 eV per atom (−0.756).", "Volume: 14.96 Å³ per atom (14.98).", "Gap in HSE06: 0.00 eV (0.00).", "Gap in r²SCAN: 0.00 eV (0.00)."], "run_times": {"this_calculation": ["The learned potential PET-OMat, finite-difference Hessian to precondition DFT's relaxation (11 atoms): 7 s on 4 vCPUs (AMD EPYC).", "Our DFT code, HSE06 single point with band energies (11 atoms, 8 k-points, bands at 3 k-points): 14 s on 16 vCPUs (AMD EPYC)."]}}], "notes_on_the_results": {"notes": ["The valence and conduction bands overlap, by at least 0.45 eV.", "When HSE06 is made self-consistent with spin–orbit coupling, any gap is still under 0.05 eV.", "The remaining notes are on the crystal's structure and ground state.", "The crystal lies 20 meV per atom above another structure of this formula, one from OQMD in space group Pm too but with its atoms arranged differently."]}, "run_times": {"this_property": ["Our DFT code, HSE06 single point with band energies (11 atoms, 96 k-points, bands at 12 k-points): 47 s on 16 vCPUs (AMD EPYC).", "Our DFT code, HSE06+SOC single point with band energies (11 atoms, 96 k-points, bands at 5 k-points): 5.0 min on 32 vCPUs (AMD EPYC).", "Together these used 2.9 vCPU-hours."]}}